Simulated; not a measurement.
{"formula": "C6H8MnN8O4", "space_group": "Pnnm", "property": "magnetic ground state among collinear orders", "method": {"name": "r²SCAN+rVV10", "program": "dft", "known_error": "On insulators without a U in our tests, it told rightly whether a magnet has a net moment or is an antiferromagnet in 124 of 135, missed measured ordered moments by 0.4 μB on average, and gave an order to 9 of 22 that really have none. Its competing phases and elements may have used any of our builds. Put on one zero, their energies agreed within 0.13 meV per atom in nine of ten, but about one magnetic run in fifty ended in another state."}, "notes": ["The moments are spins alone, and a site's is that within a sphere whose radius is about 0.4 of its atom's shortest bond.", "Without a U, the gap in r²SCAN+rVV10 of a compound with moments on an open d shell can be several times too narrow."], "caution": "Some of these results are doubtful; see the notes after them.", "structure": {"cell": {"a": 5.598, "b": 14.326, "c": 7.051}, "sites": [["Mn", "2a", 0, 0, 0], ["C", "4f", 0, 0.5, 0.3899], ["C", "4g", 0.1597, 0.2944, 0], ["C", "4g", 0.1608, 0.7902, 0], ["O", "8h", 0.1976, 0.4898, 0.3086], ["N", "4g", 0.0239, 0.1534, 0], ["N", "4g", 0.0839, 0.7012, 0], ["N", "4g", 0.2287, 0.2069, 0], ["N", "4g", 0.2398, 0.6248, 0], ["H", "4g", 0.2758, 0.3546, 0], ["H", "4g", 0.3484, 0.8082, 0], ["H", "8h", 0.2058, 0.5847, 0.1165]], "relaxed_in": "r²SCAN+rVV10", "starting_structure": "a measured one from the Crystallography Open Database"}, "values": {"magnetic_order": "antiferromagnetic", "kind_of_order_is_decided_in_this_method": true, "net_moment_μB_per_formula_unit": 0.0, "site_moments_μB": {"Mn": [4.21, -4.21]}, "list_of_orders": [{"order": "the ground state's order (spins opposed in all of the Mn–Mn pairs at 5.60 Å, none at 7.05 Å and half at 8.46 Å)", "energy_meV_per_magnetic_atom": -6.2}, {"order": "spins opposed in all of the Mn–Mn pairs at 5.60 Å, all at 7.05 Å and half at 8.46 Å", "energy_meV_per_magnetic_atom": -6.2}, {"order": "spins opposed in none of the Mn–Mn pairs at 5.60 Å, none at 7.05 Å and half at 8.46 Å", "energy_meV_per_magnetic_atom": 0.0}, {"order": "spins opposed in none of the Mn–Mn pairs at 5.60 Å, none at 7.05 Å and all at 8.46 Å", "energy_meV_per_magnetic_atom": 0.0}, {"order": "parallel spins", "energy_meV_per_magnetic_atom": 0}]}, "ground_state": {"method": "r²SCAN+rVV10", "program": "dft", "energy_above_hull_meV_per_atom": 259}, "notes_on_the_results": {"notes": ["By their coarse meshes of k-points, the list's energies can be several meV off.", "In a separate calculation of its elastic constants at 0 K, a strain lowered the structure's energy, so it came out mechanically unstable. These values are for it undistorted.", "Spins are opposed in all of the Mn–Mn pairs at 5.60 Å and in none at 7.05 Å. The spins form (100) layers 2.8 Å apart, two up and two down.", "This is the lowest state found from six collinear starts. The list's distances and energies, per Mn, are from rougher runs with fewer k-points, on the structure relaxed from parallel spins. With the full k-points, and relaxed only where that promised a gain, this state lies 6.2 meV per Mn below parallel spins. Relaxing this order promised next to no gain, so its structure is the one to which the parallel start relaxed. The list leaves out further states, from 0.0 up."]}}